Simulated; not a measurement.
{"formula": "MnInF5", "space_group": "Immm", "property": "magnetic ground state among collinear orders", "method": {"name": "r²SCAN+U (U = 1.7 eV on Mn)", "program": "dft", "known_error": "On oxides and halides with a U in our tests, it told rightly whether a magnet has a net moment or is an antiferromagnet in 158 of 184, missed measured ordered moments by 0.3 μB on average, and gave an order to 10 of 11 that really have none. Its competing phases and elements may have used any of our builds. Put on one zero, their energies agreed within 0.13 meV per atom in nine of ten, but about one magnetic run in fifty ended in another state."}, "notes": ["The moments are spins alone, and a site's is that within a sphere whose radius is about 0.4 of its atom's shortest bond.", "In our tests on five chlorides and bromides, the gap in r²SCAN with a U was up to 1.5 eV too narrow. We have tested no fluoride, whose gap may be several eV too narrow."], "caution": "Some of these results are doubtful; see the notes after them.", "structure": {"cell": {"a": 4.033, "b": 6.655, "c": 8.089}, "sites": [["Mn", "2a", 0, 0, 0], ["In", "2c", 0.5, 0.5, 0], ["F", "2d", 0.5, 0, 0.5], ["F", "4h", 0, 0.3113, 0.5], ["F", "4i", 0, 0, 0.2436]], "relaxed_in": "r²SCAN+U (U = 1.7 eV on Mn)", "starting_structure": "a guess, made by putting other elements into a known structure and scaling its cell"}, "values": {"magnetic_order": "antiferromagnetic", "kind_of_order_is_decided_in_this_method": true, "net_moment_μB_per_formula_unit": 0.0, "site_moments_μB": {"Mn": [4.1, -4.1]}, "list_of_orders": [{"order": "the ground state's order (spins opposed in all of the Mn–Mn pairs at 4.03 Å, half at 5.61 Å and all at 6.66 Å)", "energy_meV_per_magnetic_atom": -4.7}, {"order": "spins opposed in all of the Mn–Mn pairs at 4.03 Å, half at 5.61 Å and none at 6.66 Å", "energy_meV_per_magnetic_atom": -4.7}, {"order": "spins opposed in none of the Mn–Mn pairs at 4.03 Å, all at 5.61 Å and none at 6.66 Å", "energy_meV_per_magnetic_atom": -1.0}, {"order": "spins opposed in none of the Mn–Mn pairs at 4.03 Å, half at 5.61 Å and all at 6.66 Å", "energy_meV_per_magnetic_atom": -0.6}, {"order": "parallel spins", "energy_meV_per_magnetic_atom": 0}]}, "ground_state": {"method": "r²SCAN+U", "program": "dft", "energy_above_hull_meV_per_atom": 82}, "notes_on_the_results": {"notes": ["By their coarse meshes of k-points, the list's energies can be several meV off.", "Another structure of this formula, one built by analogy in space group Cmcm, lies 9 meV per atom below the crystal.", "Spins are opposed in all of the Mn–Mn pairs at 4.03 Å and in half at 5.61 Å. The spins form alternating (110) layers, 3.4 Å apart.", "This is the lowest state found from five collinear starts. The list's distances and energies, per Mn, are from rougher runs with fewer k-points, on the structure relaxed from parallel spins. With the full k-points, and relaxed only where that promised a gain, this state lies 4.7 meV per Mn below parallel spins. Relaxing this order promised next to no gain, so its structure is the one to which the parallel start relaxed."]}}